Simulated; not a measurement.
{"series": "dissociative adsorption, as the site changes (reaction: Si₃H₈(g) → SiH(SiH₃)₂* + H*; crystal: Si; face: (001)-2×1; cover of the other sites: H)", "what_changes": "the site", "about": "These values are gathered from the members' own records, and the series may have further members that aren't given here. A pair of members is compared in the methods that have both. The methods disagree on it if two put it in opposite orders, each by more than any stated margin, and it's otherwise too close to tell if one is within that margin. Signs are counted likewise. A percentage is null where the mean size is within the margin. Agreement between methods doesn't show that they're right.", "quantities": [{"quantity": "the barrier from the lowest earlier minimum on the surface to the saddle, in eV", "methods_and_checks": [{"for": ["at neighbouring atoms of two dimers in one row (bare Si and bare Si)"], "about": "Plane-wave PAW DFT on slabs in the DFT code, with no zero-point terms. A learned potential proposed the structures, r²SCAN+rVV10 converged them, and any other method is a single point on those. This sort of step missed our check against measurements. Against 3 measured activation energies of hydrides' and HCl's sticking on Si(001) and Ge(001), with zero-point terms added and the lowest of our mechanisms for each, r²SCAN+rVV10 was off by 0.33 eV on average (98% of their mean size), and too low in each. On the same structures the error was 0.26 eV (77%) in HSE06-D3(BJ), 0.21 eV (62%) in rev-vdW-DF2, 0.19 eV (57%) in RPBE. An apparent activation energy of sticking is only a rough measure of the saddle's energy from the gas. RPBE has no dispersion term, so can put a state that dispersion binds, as it does a large adsorbed molecule, far too high. The methods' agreement is therefore also counted without it."}, {"for": ["at the two atoms of one dimer (bare Si and bare Si)"], "about": "Plane-wave PAW DFT on slabs in the DFT code, with no zero-point terms. A learned potential proposed the structures, r²SCAN+rVV10 converged them, and any other method is a single point on those. This sort of step missed our check against measurements. Against 3 measured activation energies of hydrides' and HCl's sticking on Si(001) and Ge(001), with zero-point terms added and the lowest of our mechanisms for each, r²SCAN+rVV10 was off by 0.33 eV on average (98% of their mean size), and too low in each. On the same structures the error was 0.26 eV (77%) in HSE06-D3(BJ), 0.21 eV (62%) in rev-vdW-DF2, 0.19 eV (57%) in RPBE. An apparent activation energy of sticking is only a rough measure of the saddle's energy from the gas. RPBE has no dispersion term, so can put a state that dispersion binds, as it does a large adsorbed molecule, far too high. The methods' agreement is therefore also counted without it. A value “on a cluster” is a hybrid's on the slab, corrected to the named method on a cluster that is cut from it, and so isn't independent of that hybrid's."}], "members": [{"member": "at neighbouring atoms of two dimers in one row (bare Si and bare Si)", "note": "Its own record lists a doubt. Its saddle is very loose, or another motion's.", "r²SCAN+rVV10": 0.15, "HSE06-D3(BJ)": 0.25, "rev-vdW-DF2": 0.13, "RPBE": -0.06}, {"member": "at the two atoms of one dimer (bare Si and bare Si)", "r²SCAN+rVV10": 0.25, "CCSD(T) on a cluster": 0.36, "HSE06-D3(BJ)": 0.31, "rev-vdW-DF2": 0.27, "RPBE": 0.17, "ωB97M-V on a cluster": 0.41}], "agreement": {"margin": 0.03, "all methods but RPBE and CCSD(T) on a cluster and ωB97M-V on a cluster": {"on_each_member's_sign": {"agree": 2, "disagree": 0}, "on_each_pair's_order": {"agree": 1, "disagree": 0}}, "all methods": {"on_each_member's_sign": {"agree": 1, "disagree": 1}, "on_each_pair's_order": {"agree": 1, "disagree": 0}}, "HSE06-D3(BJ) against r²SCAN+rVV10": {"on_each_member's_sign": {"agree": 2, "disagree": 0}, "on_each_pair's_order": {"agree": 1, "disagree": 0}, "mean_difference": 0.08, "mean_absolute_difference_as_percent_of_the_mean_size": 40.0, "mean_absolute_difference_in_changes_between_members_as_percent_of_their_mean_size": 40.0}, "rev-vdW-DF2 against r²SCAN+rVV10": {"on_each_member's_sign": {"agree": 2, "disagree": 0}, "on_each_pair's_order": {"agree": 1, "disagree": 0}, "mean_difference": 0.0, "mean_absolute_difference_as_percent_of_the_mean_size": 10.0, "mean_absolute_difference_in_changes_between_members_as_percent_of_their_mean_size": 40.0}, "RPBE against r²SCAN+rVV10": {"on_each_member's_sign": {"agree": 1, "disagree": 1}, "on_each_pair's_order": {"agree": 1, "disagree": 0}, "mean_difference": -0.145, "mean_absolute_difference_as_percent_of_the_mean_size": 72.5, "mean_absolute_difference_in_changes_between_members_as_percent_of_their_mean_size": 130.0}}}, {"quantity": "the largest rise on the whole way from the reactants to the products, any desorption included, in eV", "methods_and_checks": [{"for": ["at neighbouring atoms of two dimers in one row (bare Si and bare Si)"], "about": "Plane-wave PAW DFT on slabs in the DFT code, with no zero-point terms. A learned potential proposed the structures, r²SCAN+rVV10 converged them, and any other method is a single point on those. This sort of step missed our check against measurements. Against 3 measured activation energies of hydrides' and HCl's sticking on Si(001) and Ge(001), with zero-point terms added and the lowest of our mechanisms for each, r²SCAN+rVV10 was off by 0.33 eV on average (98% of their mean size), and too low in each. On the same structures the error was 0.26 eV (77%) in HSE06-D3(BJ), 0.21 eV (62%) in rev-vdW-DF2, 0.19 eV (57%) in RPBE. An apparent activation energy of sticking is only a rough measure of the saddle's energy from the gas. RPBE has no dispersion term, so can put a state that dispersion binds, as it does a large adsorbed molecule, far too high. The methods' agreement is therefore also counted without it."}, {"for": ["at the two atoms of one dimer (bare Si and bare Si)"], "about": "Plane-wave PAW DFT on slabs in the DFT code, with no zero-point terms. A learned potential proposed the structures, r²SCAN+rVV10 converged them, and any other method is a single point on those. This sort of step missed our check against measurements. Against 3 measured activation energies of hydrides' and HCl's sticking on Si(001) and Ge(001), with zero-point terms added and the lowest of our mechanisms for each, r²SCAN+rVV10 was off by 0.33 eV on average (98% of their mean size), and too low in each. On the same structures the error was 0.26 eV (77%) in HSE06-D3(BJ), 0.21 eV (62%) in rev-vdW-DF2, 0.19 eV (57%) in RPBE. An apparent activation energy of sticking is only a rough measure of the saddle's energy from the gas. RPBE has no dispersion term, so can put a state that dispersion binds, as it does a large adsorbed molecule, far too high. The methods' agreement is therefore also counted without it. A value “on a cluster” is a hybrid's on the slab, corrected to the named method on a cluster that is cut from it, and so isn't independent of that hybrid's."}], "members": [{"member": "at neighbouring atoms of two dimers in one row (bare Si and bare Si)", "note": "Its own record lists a doubt. Its saddle is very loose, or another motion's.", "r²SCAN+rVV10": 0.15, "HSE06-D3(BJ)": 0.25, "rev-vdW-DF2": 0.13, "RPBE": 0.28}, {"member": "at the two atoms of one dimer (bare Si and bare Si)", "r²SCAN+rVV10": 0.25, "CCSD(T) on a cluster": 0.36, "HSE06-D3(BJ)": 0.31, "rev-vdW-DF2": 0.27, "RPBE": 0.36, "ωB97M-V on a cluster": 0.41}], "agreement": {"margin": 0.03, "all methods but RPBE and CCSD(T) on a cluster and ωB97M-V on a cluster": {"on_each_member's_sign": {"agree": 2, "disagree": 0}, "on_each_pair's_order": {"agree": 1, "disagree": 0}}, "all methods": {"on_each_member's_sign": {"agree": 2, "disagree": 0}, "on_each_pair's_order": {"agree": 1, "disagree": 0}}, "HSE06-D3(BJ) against r²SCAN+rVV10": {"on_each_member's_sign": {"agree": 2, "disagree": 0}, "on_each_pair's_order": {"agree": 1, "disagree": 0}, "mean_difference": 0.08, "mean_absolute_difference_as_percent_of_the_mean_size": 40.0, "mean_absolute_difference_in_changes_between_members_as_percent_of_their_mean_size": 40.0}, "rev-vdW-DF2 against r²SCAN+rVV10": {"on_each_member's_sign": {"agree": 2, "disagree": 0}, "on_each_pair's_order": {"agree": 1, "disagree": 0}, "mean_difference": 0.0, "mean_absolute_difference_as_percent_of_the_mean_size": 10.0, "mean_absolute_difference_in_changes_between_members_as_percent_of_their_mean_size": 40.0}, "RPBE against r²SCAN+rVV10": {"on_each_member's_sign": {"agree": 2, "disagree": 0}, "on_each_pair's_order": {"agree": 1, "disagree": 0}, "mean_difference": 0.12, "mean_absolute_difference_as_percent_of_the_mean_size": 60.0, "mean_absolute_difference_in_changes_between_members_as_percent_of_their_mean_size": 20.0}}}, {"quantity": "the saddle's energy from the gas, in eV", "methods_and_checks": [{"for": ["at neighbouring atoms of two dimers in one row (bare Si and bare Si)"], "about": "Plane-wave PAW DFT on slabs in the DFT code, with no zero-point terms. A learned potential proposed the structures, r²SCAN+rVV10 converged them, and any other method is a single point on those. This sort of step missed our check against measurements. Against 3 measured activation energies of hydrides' and HCl's sticking on Si(001) and Ge(001), with zero-point terms added and the lowest of our mechanisms for each, r²SCAN+rVV10 was off by 0.33 eV on average (98% of their mean size), and too low in each. On the same structures the error was 0.26 eV (77%) in HSE06-D3(BJ), 0.21 eV (62%) in rev-vdW-DF2, 0.19 eV (57%) in RPBE. An apparent activation energy of sticking is only a rough measure of the saddle's energy from the gas. RPBE has no dispersion term, so can put a state that dispersion binds, as it does a large adsorbed molecule, far too high. The methods' agreement is therefore also counted without it."}, {"for": ["at the two atoms of one dimer (bare Si and bare Si)"], "about": "Plane-wave PAW DFT on slabs in the DFT code, with no zero-point terms. A learned potential proposed the structures, r²SCAN+rVV10 converged them, and any other method is a single point on those. This sort of step missed our check against measurements. Against 3 measured activation energies of hydrides' and HCl's sticking on Si(001) and Ge(001), with zero-point terms added and the lowest of our mechanisms for each, r²SCAN+rVV10 was off by 0.33 eV on average (98% of their mean size), and too low in each. On the same structures the error was 0.26 eV (77%) in HSE06-D3(BJ), 0.21 eV (62%) in rev-vdW-DF2, 0.19 eV (57%) in RPBE. An apparent activation energy of sticking is only a rough measure of the saddle's energy from the gas. RPBE has no dispersion term, so can put a state that dispersion binds, as it does a large adsorbed molecule, far too high. The methods' agreement is therefore also counted without it. A value “on a cluster” is a hybrid's on the slab, corrected to the named method on a cluster that is cut from it, and so isn't independent of that hybrid's."}], "members": [{"member": "at neighbouring atoms of two dimers in one row (bare Si and bare Si)", "note": "Its own record lists a doubt. Its saddle is very loose, or another motion's.", "r²SCAN+rVV10": -0.42, "HSE06-D3(BJ)": -0.64, "rev-vdW-DF2": -0.64, "RPBE": 0.17}, {"member": "at the two atoms of one dimer (bare Si and bare Si)", "r²SCAN+rVV10": -0.35, "CCSD(T) on a cluster": -0.28, "HSE06-D3(BJ)": -0.58, "rev-vdW-DF2": -0.31, "RPBE": 0.36, "ωB97M-V on a cluster": -0.36}], "agreement": {"margin": 0.03, "all methods but RPBE and CCSD(T) on a cluster and ωB97M-V on a cluster": {"on_each_member's_sign": {"agree": 2, "disagree": 0}, "on_each_pair's_order": {"agree": 1, "disagree": 0}}, "all methods": {"on_each_member's_sign": {"agree": 0, "disagree": 2}, "on_each_pair's_order": {"agree": 1, "disagree": 0}}, "HSE06-D3(BJ) against r²SCAN+rVV10": {"on_each_member's_sign": {"agree": 2, "disagree": 0}, "on_each_pair's_order": {"agree": 1, "disagree": 0}, "mean_difference": -0.225, "mean_absolute_difference_as_percent_of_the_mean_size": 58.4, "mean_absolute_difference_in_changes_between_members_as_percent_of_their_mean_size": 14.3}, "rev-vdW-DF2 against r²SCAN+rVV10": {"on_each_member's_sign": {"agree": 2, "disagree": 0}, "on_each_pair's_order": {"agree": 1, "disagree": 0}, "mean_difference": -0.09, "mean_absolute_difference_as_percent_of_the_mean_size": 33.8, "mean_absolute_difference_in_changes_between_members_as_percent_of_their_mean_size": 371.4}, "RPBE against r²SCAN+rVV10": {"on_each_member's_sign": {"agree": 0, "disagree": 2}, "on_each_pair's_order": {"agree": 1, "disagree": 0}, "mean_difference": 0.65, "mean_absolute_difference_as_percent_of_the_mean_size": 168.8, "mean_absolute_difference_in_changes_between_members_as_percent_of_their_mean_size": 171.4}}}, {"quantity": "the adsorption energy, in eV", "methods_and_checks": [{"for": ["at neighbouring atoms of two dimers in one row (bare Si and bare Si)"], "about": "Plane-wave PAW DFT on slabs in the DFT code, with no zero-point terms. A learned potential proposed the structures, r²SCAN+rVV10 converged them, and any other method is a single point on those. This sort of step missed our check against measurements. Against 3 measured activation energies of hydrides' and HCl's sticking on Si(001) and Ge(001), with zero-point terms added and the lowest of our mechanisms for each, r²SCAN+rVV10 was off by 0.33 eV on average (98% of their mean size), and too low in each. On the same structures the error was 0.26 eV (77%) in HSE06-D3(BJ), 0.21 eV (62%) in rev-vdW-DF2, 0.19 eV (57%) in RPBE. An apparent activation energy of sticking is only a rough measure of the saddle's energy from the gas. RPBE has no dispersion term, so can put a state that dispersion binds, as it does a large adsorbed molecule, far too high. The methods' agreement is therefore also counted without it."}, {"for": ["at the two atoms of one dimer (bare Si and bare Si)"], "about": "Plane-wave PAW DFT on slabs in the DFT code, with no zero-point terms. A learned potential proposed the structures, r²SCAN+rVV10 converged them, and any other method is a single point on those. This sort of step missed our check against measurements. Against 3 measured activation energies of hydrides' and HCl's sticking on Si(001) and Ge(001), with zero-point terms added and the lowest of our mechanisms for each, r²SCAN+rVV10 was off by 0.33 eV on average (98% of their mean size), and too low in each. On the same structures the error was 0.26 eV (77%) in HSE06-D3(BJ), 0.21 eV (62%) in rev-vdW-DF2, 0.19 eV (57%) in RPBE. An apparent activation energy of sticking is only a rough measure of the saddle's energy from the gas. RPBE has no dispersion term, so can put a state that dispersion binds, as it does a large adsorbed molecule, far too high. The methods' agreement is therefore also counted without it. A value “on a cluster” is a hybrid's on the slab, corrected to the named method on a cluster that is cut from it, and so isn't independent of that hybrid's."}], "members": [{"member": "at neighbouring atoms of two dimers in one row (bare Si and bare Si)", "note": "Its own record lists a doubt.", "r²SCAN+rVV10": -0.57, "HSE06-D3(BJ)": -0.89, "rev-vdW-DF2": -0.77, "RPBE": 0.28}, {"member": "at the two atoms of one dimer (bare Si and bare Si)", "r²SCAN+rVV10": -0.6, "CCSD(T) on a cluster": -0.64, "HSE06-D3(BJ)": -0.89, "rev-vdW-DF2": -0.58, "RPBE": 0.19, "ωB97M-V on a cluster": -0.77}], "agreement": {"margin": 0.03, "all methods but RPBE and CCSD(T) on a cluster and ωB97M-V on a cluster": {"on_each_member's_sign": {"agree": 2, "disagree": 0}, "on_each_pair's_order": {"agree": 0, "disagree": 0, "too_close_to_tell": 1}}, "all methods": {"on_each_member's_sign": {"agree": 0, "disagree": 2}, "on_each_pair's_order": {"agree": 0, "disagree": 1}}, "HSE06-D3(BJ) against r²SCAN+rVV10": {"on_each_member's_sign": {"agree": 2, "disagree": 0}, "on_each_pair's_order": {"agree": 0, "disagree": 0, "too_close_to_tell": 1}, "mean_difference": -0.305, "mean_absolute_difference_as_percent_of_the_mean_size": 52.1, "mean_absolute_difference_in_changes_between_members_as_percent_of_their_mean_size": 100.0}, "rev-vdW-DF2 against r²SCAN+rVV10": {"on_each_member's_sign": {"agree": 2, "disagree": 0}, "on_each_pair's_order": {"agree": 0, "disagree": 0, "too_close_to_tell": 1}, "mean_difference": -0.09, "mean_absolute_difference_as_percent_of_the_mean_size": 18.8, "mean_absolute_difference_in_changes_between_members_as_percent_of_their_mean_size": 733.3}, "RPBE against r²SCAN+rVV10": {"on_each_member's_sign": {"agree": 0, "disagree": 2}, "on_each_pair's_order": {"agree": 0, "disagree": 0, "too_close_to_tell": 1}, "mean_difference": 0.82, "mean_absolute_difference_as_percent_of_the_mean_size": 140.2, "mean_absolute_difference_in_changes_between_members_as_percent_of_their_mean_size": 200.0}}}, {"quantity": "the reaction energy, in eV", "methods_and_checks": [{"for": ["at neighbouring atoms of two dimers in one row (bare Si and bare Si)"], "about": "Plane-wave PAW DFT on slabs in the DFT code, with no zero-point terms. A learned potential proposed the structures, r²SCAN+rVV10 converged them, and any other method is a single point on those. This sort of step missed our check against measurements. Against 3 measured activation energies of hydrides' and HCl's sticking on Si(001) and Ge(001), with zero-point terms added and the lowest of our mechanisms for each, r²SCAN+rVV10 was off by 0.33 eV on average (98% of their mean size), and too low in each. On the same structures the error was 0.26 eV (77%) in HSE06-D3(BJ), 0.21 eV (62%) in rev-vdW-DF2, 0.19 eV (57%) in RPBE. An apparent activation energy of sticking is only a rough measure of the saddle's energy from the gas. RPBE has no dispersion term, so can put a state that dispersion binds, as it does a large adsorbed molecule, far too high. The methods' agreement is therefore also counted without it."}, {"for": ["at the two atoms of one dimer (bare Si and bare Si)"], "about": "Plane-wave PAW DFT on slabs in the DFT code, with no zero-point terms. A learned potential proposed the structures, r²SCAN+rVV10 converged them, and any other method is a single point on those. This sort of step missed our check against measurements. Against 3 measured activation energies of hydrides' and HCl's sticking on Si(001) and Ge(001), with zero-point terms added and the lowest of our mechanisms for each, r²SCAN+rVV10 was off by 0.33 eV on average (98% of their mean size), and too low in each. On the same structures the error was 0.26 eV (77%) in HSE06-D3(BJ), 0.21 eV (62%) in rev-vdW-DF2, 0.19 eV (57%) in RPBE. An apparent activation energy of sticking is only a rough measure of the saddle's energy from the gas. RPBE has no dispersion term, so can put a state that dispersion binds, as it does a large adsorbed molecule, far too high. The methods' agreement is therefore also counted without it. A value “on a cluster” is a hybrid's on the slab, corrected to the named method on a cluster that is cut from it, and so isn't independent of that hybrid's."}], "members": [{"member": "at neighbouring atoms of two dimers in one row (bare Si and bare Si)", "note": "Its own record lists a doubt.", "r²SCAN+rVV10": -2.78, "HSE06-D3(BJ)": -3.04, "rev-vdW-DF2": -2.77, "RPBE": -1.94}, {"member": "at the two atoms of one dimer (bare Si and bare Si)", "r²SCAN+rVV10": -2.69, "CCSD(T) on a cluster": -2.78, "HSE06-D3(BJ)": -2.91, "rev-vdW-DF2": -2.49, "RPBE": -1.7, "ωB97M-V on a cluster": -2.81}], "agreement": {"margin": 0.03, "all methods but RPBE and CCSD(T) on a cluster and ωB97M-V on a cluster": {"on_each_member's_sign": {"agree": 2, "disagree": 0}, "on_each_pair's_order": {"agree": 1, "disagree": 0}}, "all methods": {"on_each_member's_sign": {"agree": 2, "disagree": 0}, "on_each_pair's_order": {"agree": 1, "disagree": 0}}, "HSE06-D3(BJ) against r²SCAN+rVV10": {"on_each_member's_sign": {"agree": 2, "disagree": 0}, "on_each_pair's_order": {"agree": 1, "disagree": 0}, "mean_difference": -0.24, "mean_absolute_difference_as_percent_of_the_mean_size": 8.8, "mean_absolute_difference_in_changes_between_members_as_percent_of_their_mean_size": 44.4}, "rev-vdW-DF2 against r²SCAN+rVV10": {"on_each_member's_sign": {"agree": 2, "disagree": 0}, "on_each_pair's_order": {"agree": 1, "disagree": 0}, "mean_difference": 0.105, "mean_absolute_difference_as_percent_of_the_mean_size": 3.8, "mean_absolute_difference_in_changes_between_members_as_percent_of_their_mean_size": 211.1}, "RPBE against r²SCAN+rVV10": {"on_each_member's_sign": {"agree": 2, "disagree": 0}, "on_each_pair's_order": {"agree": 1, "disagree": 0}, "mean_difference": 0.915, "mean_absolute_difference_as_percent_of_the_mean_size": 33.5, "mean_absolute_difference_in_changes_between_members_as_percent_of_their_mean_size": 166.7}}}]}